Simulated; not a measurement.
{"formula": "ThP4O12", "space_group": "P-1", "property": "effective masses", "method": {"name": "r²SCAN without spin–orbit coupling or phonons, as the bare bands' conductivity masses, averaged over each edge's carriers at 300 K", "program": "The DFT code and BoltzTraP2 26.3.1"}, "notes": ["A carrier's mass is the harmonic mean over directions.", "The distance to the next band is the least at one k-point, among the states within 0.1 eV of the edge.", "A density-of-states mass gives the effective density of states at 300 K, and can lie under the conductivity mass where a band isn't parabolic.", "Values are capped at 50 mₑ. A heavier mass is only rough, and the interpolation's noise can make it far too light.", "In reality an actinide's 5f bands are much changed by spin–orbit coupling and by correlation, which are left out, so the figures for any edge that is made of them are only a rough guide.", "Coordinates of k are in the reciprocal axes of the conventional cell.", "The remaining notes are on the crystal's structure and ground state.", "The gap in r²SCAN is typically 20 to 30% too narrow, by our tests.", "With spin–orbit coupling a gap in r²SCAN is usually too narrow, so it needn't be nearer the real one than the gap without."], "caution": "Some of these results are doubtful; see the notes after them.", "values": {"electron_mass_mₑ": "over 50", "electron_masses_by_direction_mₑ": {"at 2° from a": 49, "at 19° from the normal to the ac plane": "over 50", "at 14° from the normal to the ab plane": "over 50"}, "electron_density_of_states_mass_mₑ": 21, "effective_density_of_conduction_states_at_300_K_per_cm3": 2.4e+21, "conduction_bottom_at": "zone-boundary point k = (0.5, 0, 0.5)", "distance_to_the_next_conduction_band_eV": 0.0, "hole_mass_mₑ": 13, "hole_masses_by_direction_mₑ": {"at 30° from the normal to the bc plane": 6.0, "at 10° from [111]": 22, "at 32° from the normal to the ac plane": "over 50"}, "hole_density_of_states_mass_mₑ": 11, "effective_density_of_valence_states_at_300_K_per_cm3": 8.6e+20, "valence_top_at": "Γ", "distance_to_the_next_valence_band_eV": 0.0}, "structure": {"cell": {"a": 8.272, "b": 8.814, "c": 14.698, "alpha": 78.44, "beta": 74.81, "gamma": 62.29}, "sites": [["Th", "2i", 0.0926, 0.1609, 0.1098], ["Th", "2i", 0.3726, 0.3268, 0.3921], ["P", "2i", 0.1124, 0.3522, 0.6413], ["P", "2i", 0.1196, 0.0784, 0.3687], ["P", "2i", 0.2347, 0.7459, 0.4952], ["P", "2i", 0.2485, 0.0133, 0.7432], ["P", "2i", 0.2662, 0.7224, 0.0204], ["P", "2i", 0.303, 0.469, 0.7463], ["P", "2i", 0.3768, 0.3744, 0.1231], ["P", "2i", 0.3969, 0.134, 0.8671], ["O", "2i", 0.0742, 0.4979, 0.3468], ["O", "2i", 0.0904, 0.7917, 0.5936], ["O", "2i", 0.0924, 0.2011, 0.7173], ["O", "2i", 0.1343, 0.0668, 0.267], ["O", "2i", 0.1296, 0.5945, 0.8004], ["O", "2i", 0.1291, 0.9003, 0.4232], ["O", "2i", 0.1549, 0.9243, 0.8179], ["O", "2i", 0.1616, 0.6765, 0.9708], ["O", "2i", 0.1653, 0.8834, 0.0684], ["O", "2i", 0.2013, 0.2873, 0.5461], ["O", "2i", 0.2197, 0.3574, 0.1021], ["O", "2i", 0.2246, 0.1769, 0.9417], ["O", "2i", 0.2438, 0.5886, 0.4671], ["O", "2i", 0.2544, 0.1226, 0.3934], ["O", "2i", 0.2592, 0.3863, 0.6745], ["O", "2i", 0.3568, 0.5665, 0.096], ["O", "2i", 0.3578, 0.9284, 0.6544], ["O", "2i", 0.3844, 0.0541, 0.7825], ["O", "2i", 0.4098, 0.745, 0.5042], ["O", "2i", 0.4097, 0.3063, 0.8143], ["O", "2i", 0.4137, 0.3222, 0.2207], ["O", "2i", 0.421, 0.9806, 0.1052], ["O", "2i", 0.445, 0.5276, 0.6896], ["O", "2i", 0.4432, 0.7341, 0.9504]], "relaxed_in": "r²SCAN", "starting_structure": "a calculated one from the Materials Project"}, "ground_state": {"method": "r²SCAN", "program": "dft", "energy_above_hull_meV_per_atom": 0, "magnetic_order": "none"}, "notes_on_the_results": {"notes": ["Electrons, whose edge lies at the zone-boundary point k = (0.5, 0, 0.5): 48.8 mₑ at 2° from a, 120 at 19° from the normal to the ac plane and 160 at 14° from the normal to the ab plane, with a harmonic mean of 86. Their density-of-states mass, with all bands and valleys, is 20.7 mₑ. At the edge's own wavevector, the next band lies 0.02 eV higher. Among the states within 0.1 eV of the edge, that vertical distance falls to zero.", "Holes, whose edge lies at Γ: 5.95 mₑ at 30° from the normal to the bc plane, 22.2 at 10° from [111] and 69 at 32° from the normal to the ac plane, with a harmonic mean of 13.2. Their density-of-states mass, with all bands and valleys, is 10.6 mₑ. At the edge's own wavevector, the next band lies 0.10 eV lower. Among the states within 0.1 eV of the edge, that vertical distance falls to zero.", "HSE06 puts the conduction bottom at Γ, so the electrons' masses may differ from these.", "The interpolation failed our checks on a uniform k-mesh of 75 points, so these masses are from one of 168, with any finer points near the band edges.", "The remaining notes are on the crystal's structure and ground state.", "The ground state's band edges weren't searched for again with spin–orbit coupling, so its gap with that may be too wide."], "on_the_method": {"known_error": "We have no test on bands as narrow as its electrons' and holes', whose masses depend strongly on the functional, and whose real carriers often hop as small polarons."}}, "run_times": {"this_property": ["r²SCAN single point with band energies, 16 runs (68 atoms, 12 k-points): from 12 s (bands at 2 k-points) to 3.0 min (bands at 258 k-points) on 16 vCPUs, summing to 28 min.", "BoltzTraP2, band interpolation and Boltzmann transport (68 atoms, 42 bands, 202 irreducible k-points): 7 s on 4 vCPUs (AMD EPYC).", "BoltzTraP2, band interpolation and Boltzmann transport (68 atoms, 42 bands, 1,450 irreducible k-points): 1.9 min on 32 vCPUs (AMD EPYC).", "Together these used 8.4 vCPU-hours."]}}